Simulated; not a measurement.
{"formula": "AgCuAl2Se4", "space_group": "I-42m", "property": "relaxed structure and formation energy", "method": {"name": "r²SCAN", "program": "dft", "known_error": "On compounds other than oxides and halides in our tests, it missed measured formation enthalpies by 0.06 eV per atom and volumes by 1.6% on average. Its competing phases and elements may have used one too. Put on one zero, their energies agreed within 0.13 meV per atom in nine of ten, but about one magnetic run in fifty ended in another state."}, "notes": ["A learned potential took the relaxation's first steps, and DFT finished it. No distortion of lower symmetry was looked for, except any that an order of spins or orbitals brings, so the crystal may be unstable against one.", "The hull is built from a list of measured and predicted phases of these elements, in the same method. Most of those were relaxed by a learned potential and then loosely by DFT, which in a few left the potential's cell as it was.", "In our tests the cohesive energies of 22 transition metals missed by 0.4 eV per atom on average, and a compound carries its elements' errors in proportion.", "The formation energy is relative to fcc Ag, fcc Cu, fcc Al and trigonal Se.", "Our list of phases has no other structure of this formula, so none was compared.", "r²SCAN puts Cu's and Ag's filled d levels too high, so such a compound's gap is typically 0.6 to 1.1 eV too narrow, and can close."], "structure": {"cell": {"a": 5.595, "c": 11.775}, "sites": [["Ag", "2a", 0, 0, 0], ["Cu", "2b", 0, 0, 0.5], ["Al", "4d", 0, 0.5, 0.25], ["Se", "8i", 0.2346, 0.2346, 0.368]], "relaxed_in": "r²SCAN", "before_relaxation": {"source": "a calculated one from the Alexandria database", "space_group": "I-42m", "cell": {"a": 5.655, "c": 11.866}, "sites": [["Ag", "2a", 0, 0, 0], ["Cu", "2b", 0, 0, 0.5], ["Al", "4d", 0, 0.5, 0.25], ["Se", "8i", 0.2346, 0.2346, 0.3685]]}}, "values": {"formation_energy_eV_per_atom": -0.713, "energy_above_hull_meV_per_atom": 34, "cohesive_energy_eV_per_atom": 3.72, "band_gap_eV": 1.09, "gap_is_direct": true, "least_direct_gap_eV": 1.09, "density_g_per_cm3": 4.88, "volume_Å3_per_atom": 23.04, "magnetic_order": "none", "dimensions_of_bonding": 3, "is_polar": false, "nearest_neighbours_Å": {"Al–Se": 2.42, "Cu–Se": 2.42, "Ag–Se": 2.61}, "neighbours": {"Ag": "4 Se at 2.61 Å [AgSe₄ tetrahedron]", "Cu": "4 Se at 2.42 Å [CuSe₄ tetrahedron, angles 100 to 114°]", "Al": "4 Se at 2.42 Å [AlSe₄ tetrahedron]", "Se": "2 Al at 2.42 Å, 1 Cu at 2.42 Å and 1 Ag at 2.61 Å"}, "shortest_distances_of_other_pairs_Å": {"Ag–Cu": 3.96, "Al–Al": 3.96}, "lowest_mixture_of_other_formulas": [{"formula": "AgAlSe2", "space_group": "I-42d", "share_of_atoms": 0.5, "formation_energy_eV_per_atom": -0.741, "structure_is_from": "the Materials Project"}, {"formula": "CuAlSe2", "space_group": "I-42d", "share_of_atoms": 0.5, "formation_energy_eV_per_atom": -0.753, "structure_is_from": "the Materials Project"}], "energy_above_that_mixture_meV_per_atom": 34}, "notes_on_the_results": {"notes": ["Through its 4 Se, Ag shares corners with 4 Cu and 8 Al. Through its 4 Se, Cu shares corners with 4 Ag and 8 Al. Through its 4 Se, Al shares corners with 4 Ag, 4 Cu and 4 Al (Al–Se–Al 110°).", "No moments survive from a start with parallel spins.", "The band gap is direct, at Γ."]}, "run_times": {"relaxation_and_ground_state": ["The learned potential PET-MAD, first guess at the structure, which DFT may not use (8 atoms): 10 s on 4 vCPUs (AMD EPYC).", "r²SCAN single point, 2 runs (8 atoms): 8 s (200 k-points) and 9 s (75 k-points, spin-polarised) on 4 vCPUs.", "r²SCAN relaxation (8 atoms, 75 k-points, 4 steps): 3 s on one H100 GPU.", "r²SCAN single point with band energies, 2 runs (8 atoms, 75 k-points): 5 s (bands at 3 k-points) and 16 s (bands at 38 k-points) on 4 vCPUs (Intel Xeon 6975P-C).", "Together these used 3.2 vCPU-minutes and 3 s of an H100."]}}